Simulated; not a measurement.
{"material": "amorphous SiO₂/largely crystalline HfO₂ with an oxide layer of 75% Ra and 25% Dy", "family": "dipole layers between amorphous silica and largely crystalline hafnia", "design": {"dopant": "Ra", "codopant": "Dy", "share": 25}, "added_cations_1e14_per_cm2": {"Dy": 1.81, "Ra": 5.44}, "method": "Learned potentials made this structure. NEP89 quenched the two films, and PET-MAD relaxed them, and then, with every mass set to 25 u, melted the middle of the stack at 5000 K, held it at 3200 K for 4.5 ps, cooled it to 1400 K in 9 ps and then to 100 K, and relaxed it. r²SCAN in our DFT code at 500 eV (PAW, Γ point, dipole correction) then relaxed it for up to 12 steps, towards 0.12 eV/Å. Atoms tagged 0 stayed where the potentials put them, and those tagged 2 moved as one body. The undoped stacks' and crystalline oxides' values were calculated beforehand in our DFT code, with the same PAW files. A threshold shift is the vacuum step of a blank, which is the same stack with a layer of HfO₂, less this stack's. The learned potential is poor for open 4f shells, so it melted Y in place of Dy, and only the DFT relaxation tells the two apart. There Dy is trivalent, with its 4f electrons held in the core, so their levels are left out of the gap.", "check_against_measurements": "This method missed its check: for six elements, differences between mean shifts were 0.32 V off, where 0.25 was allowed and predicting no change gives 0.44. That supports a large change's direction, and not its size. The other quantities are unchecked. Measured with Dy alone, in other stacks: about −0.25 V from a 1 nm cap, of which an unknown share reached the interface (Van Elshocht et al., Journal of Vacuum Science and Technology B 27, 209, 2009). No measured shift was compared for Ra.", "limits": "There is no silicon channel, gate metal or fixed charge, and the layer was put at the interface by hand. The potentials have no explicit long-range electrostatics. PET-MAD's energies favour large dipoles more than r²SCAN's do, so it probably exaggerates differences between layers. The slab's free faces can set its gap. The melt's height is fixed by an assumed volume for each oxide, which the added thickness mostly repeats.", "note": "This is one small glass. Its step scatters from glass to glass by 0.6 to 1.2 V, depending on the layer, so only the mean of many is a prediction. A state's shares are as our DFT code divides it among the atoms, and another division would give other shares.", "caution": "Some of these results are doubtful; see the notes after them.", "zero_of_the_shifts": "The blank only adds HfO₂ to HfO₂, which should shift nothing, yet its vacuum step lies 0.26 ± 0.05 V from that of the stack with no layer, for an unknown cause. So the zero of these shifts is unsure by about that much, and those from the blank were mostly more negative than the measured ones.", "threshold_shift_of_all_cells_V": {"mean": -1.025, "standard_error": 0.08, "cells": 124, "mean_from_the_stack_with_no_layer": -0.768}, "r2SCAN": {"vacuum_step_hafnia_less_silica_eV": -0.317, "slab_gap_eV": 3.573, "highest_filled_state_shares": {"O": 0.94, "Si": 0.02, "Hf": 0.01, "Ra": 0.03, "Dy": 0.0}, "lowest_empty_state_shares": {"O": 0.68, "Si": 0.21, "Hf": 0.04, "Ra": 0.03, "Dy": 0.04}, "threshold_shift_V": -1.276, "largest_force_left_eV_per_angstrom": 0.094, "dopants": {"Dy": {"effective_coordination_number": 4.32, "oxygen_bond_angstrom": 2.24, "share_of_its_oxygens_on_Si": 0.9, "share_of_its_oxygens_on_Hf": 0.3}, "Ra": {"effective_coordination_number": 5.18, "oxygen_bond_angstrom": 2.769, "share_of_its_oxygens_on_Si": 0.36, "share_of_its_oxygens_on_Hf": 0.72}}, "Si_O_Si_bridges": 42, "oxygens_on_one_Si": 12, "O_O_bonds": 0}, "structure_from_the_learned_potentials": {"cell_angstrom": [10.5, 10.5, 30.0], "elements": "O O O Si O O Si O O Si Si Si O O Si Si O Si O Si O Si Si Si O O Si O Si O O O Si Si O O Si O O Si O O Si O O O O O O O O O O Si O Si Si O O Si O O O O O O O O Si O O O O O O O Hf Hf Hf Hf Hf Hf O Hf O Hf O O O O Hf O Hf O O O Hf O O Hf O O O O O O Hf Hf O O O O Hf Hf O O O O O O O O O O Hf O O O O O Hf Hf Hf Hf O Hf O Hf O O O O O Hf Ra O Ra O O Dy Ra Ra O Dy Ra Ra O O O O O", "tags": "10010000100000111011110111110010001010000100001011110011000110000111010121122221211111121222112222112211111121212121211121222121221122221212122111111111111111111", "positions_angstrom": [[3.126, 2.329, 12.457], [1.394, 6.51, 7.486], [8.62, 4.161, 5.228], [0.481, 7.087, 11.17], [8.257, 10.079, 8.768], [5.277, 7.773, 5.7], [3.845, 8.242, 6.268], [9.301, 0.424, 6.667], [4.989, 8.37, 10.176], [4.896, 7.31, 8.979], [1.675, 0.043, 8.854], [8.517, 4.153, 8.356], [9.757, 8.275, 7.4], [2.667, 0.768, 7.817], [7.54, 0.576, 9.894], [7.029, 3.766, 13.081], [6.049, 2.76, 16.378], [6.628, 7.547, 6.554], [4.167, 6.003, 9.56], [4.336, 3.101, 11.742], [4.306, 2.497, 10.188], [9.836, 4.945, 16.202], [4.367, 3.67, 6.271], [6.257, 8.541, 11.266], [8.635, 1.16, 10.913], [9.694, 6.27, 11.758], [8.234, 5.913, 11.076], [2.09, 4.209, 9.955], [2.022, 5.938, 6.103], [6.277, 7.185, 8.121], [6.756, 10.016, 10.855], [3.202, 4.806, 6.137], [3.911, 0.792, 6.806], [8.727, 9.536, 7.318], [6.63, 1.891, 9.466], [3.847, 7.892, 7.872], [9.318, 2.145, 11.986], [3.892, 2.138, 5.848], [4.679, 3.568, 7.86], [0.535, 7.675, 8.206], [0.061, 2.708, 6.397], [7.415, 5.008, 12.133], [7.195, 4.681, 5.899], [7.486, 8.92, 6.486], [1.434, 8.998, 8.45], [0.747, 5.16, 5.386], [10.495, 1.223, 12.672], [3.81, 9.864, 6.026], [0.041, 7.137, 9.623], [0.27, 3.871, 15.461], [10.488, 5.104, 17.717], [5.755, 2.926, 12.506], [7.202, 4.192, 7.437], [10.064, 4.243, 6.048], [0.745, 8.508, 11.872], [3.042, 5.322, 10.534], [5.148, 2.332, 8.789], [7.341, 6.294, 5.838], [0.371, 0.977, 8.653], [6.756, 4.161, 16.139], [2.195, 0.148, 10.373], [2.702, 7.331, 5.514], [9.688, 4.899, 7.499], [8.979, 2.593, 8.473], [5.714, 4.137, 5.421], [7.363, 7.336, 11.009], [4.002, 4.7, 11.709], [8.277, 5.052, 9.696], [9.943, 1.676, 7.521], [9.53, 6.389, 15.597], [5.21, 1.019, 7.802], [2.112, 6.573, 11.191], [9.979, 0.74, 24.772], [1.102, 9.562, 19.131], [5.789, 9.137, 16.29], [1.23, 3.133, 22.756], [2.982, 4.55, 23.237], [1.23, 1.887, 24.343], [8.236, 7.132, 24.347], [9.826, 5.702, 19.517], [6.482, 4.551, 23.236], [8.385, 2.844, 20.565], [10.136, 3.301, 11.281], [8.21, 8.325, 20.524], [3.013, 7.265, 16.569], [2.888, 0.322, 19.226], [6.494, 2.243, 20.663], [8.241, 8.381, 22.764], [9.494, 9.159, 14.36], [1.232, 5.66, 22.956], [9.983, 9.796, 23.25], [1.233, 8.382, 22.763], [1.332, 2.746, 20.77], [1.297, 6.644, 19.445], [9.986, 8.428, 24.726], [2.981, 8.43, 24.72], [8.231, 1.885, 24.342], [2.979, 3.183, 24.712], [3.056, 10.164, 17.256], [4.277, 8.551, 17.328], [9.98, 3.181, 24.717], [4.73, 0.412, 22.953], [9.814, 7.09, 20.986], [6.532, 7.016, 20.733], [6.53, 9.55, 21.107], [2.97, 9.116, 20.978], [4.964, 8.379, 20.625], [0.508, 9.958, 13.491], [4.733, 5.664, 22.948], [8.807, 1.867, 18.837], [6.479, 3.181, 24.707], [2.847, 4.119, 20.988], [2.979, 9.798, 23.246], [6.492, 5.861, 18.999], [2.986, 5.987, 24.765], [10.205, 4.225, 20.924], [8.233, 0.408, 22.957], [10.036, 1.671, 21.118], [1.197, 1.672, 19.0], [4.106, 1.942, 18.81], [2.981, 0.742, 24.768], [8.324, 6.972, 18.844], [1.229, 0.41, 22.958], [4.728, 3.138, 22.753], [6.481, 9.799, 23.245], [5.183, 4.492, 19.613], [6.483, 5.988, 24.764], [2.918, 1.466, 21.014], [8.237, 3.133, 22.755], [8.234, 5.661, 22.953], [10.045, 0.39, 19.563], [4.558, 2.849, 20.553], [4.73, 1.888, 24.337], [4.734, 7.134, 24.343], [9.982, 5.986, 24.769], [9.983, 4.548, 23.241], [9.985, 9.549, 21.146], [1.233, 7.133, 24.348], [8.369, 4.134, 16.451], [6.484, 8.43, 24.717], [4.675, 9.721, 19.147], [4.732, 8.386, 22.761], [6.479, 0.741, 24.766], [1.091, 8.186, 20.659], [9.578, 1.757, 15.858], [5.416, 8.517, 12.615], [3.498, 1.086, 14.971], [8.556, 9.658, 19.004], [6.175, 5.45, 16.961], [1.527, 2.366, 10.911], [7.337, 7.675, 14.718], [0.616, 8.274, 16.609], [2.575, 9.686, 13.404], [3.091, 8.856, 11.636], [6.486, 0.826, 18.08], [3.009, 5.057, 17.894], [7.995, 4.565, 19.635], [8.252, 2.67, 13.144], [1.027, 0.298, 15.22], [4.799, 7.193, 18.854], [6.691, 4.465, 14.495]]}, "structure_after_r2SCAN": {"cell_angstrom": [10.5, 10.5, 30.0], "elements": "O O O Si O O Si O O Si Si Si O O Si Si O Si O Si O Si Si Si O O Si O Si O O O Si Si O O Si O O Si O O Si O O O O O O O O O O Si O Si Si O O Si O O O O O O O O Si O O O O O O O Hf Hf Hf Hf Hf Hf O Hf O Hf O O O O Hf O Hf O O O Hf O O Hf O O O O O O Hf Hf O O O O Hf Hf O O O O O O O O O O Hf O O O O O Hf Hf Hf Hf O Hf O Hf O O O O O Hf Ra O Ra O O Dy Ra Ra O Dy Ra Ra O O O O O", "tags": "10010000100000111011110111110010001010000100001011110011000110000111010121122221211111121222112222112211111121212121211121222121221122221212122111111111111111111", "positions_angstrom": [[3.156, 2.332, 12.485], [1.394, 6.51, 7.486], [8.62, 4.161, 5.228], [0.491, 7.034, 11.162], [8.257, 10.079, 8.768], [5.277, 7.773, 5.7], [3.845, 8.242, 6.268], [9.301, 0.424, 6.667], [5.002, 8.381, 10.149], [4.896, 7.31, 8.979], [1.675, 0.043, 8.854], [8.517, 4.153, 8.356], [9.757, 8.275, 7.4], [2.667, 0.768, 7.817], [7.536, 0.563, 9.912], [7.043, 3.716, 13.102], [6.195, 2.358, 16.197], [6.628, 7.547, 6.554], [4.164, 5.993, 9.533], [4.359, 3.083, 11.749], [4.319, 2.476, 10.186], [9.822, 4.671, 16.216], [4.367, 3.67, 6.271], [6.25, 8.512, 11.267], [8.633, 1.158, 10.91], [9.702, 6.218, 11.727], [8.224, 5.881, 11.096], [2.123, 4.141, 9.953], [2.022, 5.938, 6.103], [6.277, 7.185, 8.121], [6.764, 9.988, 10.86], [3.202, 4.806, 6.137], [3.911, 0.792, 6.806], [8.727, 9.536, 7.318], [6.635, 1.878, 9.452], [3.847, 7.892, 7.872], [9.332, 2.102, 12.018], [3.892, 2.138, 5.848], [4.679, 3.568, 7.86], [0.535, 7.675, 8.206], [0.061, 2.708, 6.397], [7.432, 4.992, 12.183], [7.195, 4.681, 5.899], [7.486, 8.92, 6.486], [1.434, 8.998, 8.45], [0.747, 5.16, 5.386], [10.477, 1.142, 12.687], [3.81, 9.864, 6.026], [0.05, 7.119, 9.611], [0.263, 3.559, 15.556], [10.424, 4.912, 17.742], [5.799, 2.899, 12.451], [7.202, 4.192, 7.437], [10.064, 4.243, 6.048], [0.767, 8.441, 11.871], [3.058, 5.278, 10.519], [5.148, 2.332, 8.789], [7.341, 6.294, 5.838], [0.371, 0.977, 8.653], [6.744, 3.852, 16.134], [2.197, 0.134, 10.367], [2.702, 7.331, 5.514], [9.688, 4.899, 7.499], [8.979, 2.593, 8.473], [5.714, 4.137, 5.421], [7.357, 7.301, 11.002], [4.046, 4.688, 11.683], [8.251, 5.024, 9.703], [9.943, 1.676, 7.521], [9.528, 6.087, 15.541], [5.21, 1.019, 7.802], [2.108, 6.505, 11.17], [9.867, 0.301, 24.838], [1.009, 9.192, 19.203], [5.672, 8.774, 16.311], [1.118, 2.694, 22.822], [2.87, 4.111, 23.304], [1.118, 1.448, 24.41], [8.124, 6.693, 24.413], [9.71, 5.337, 19.567], [6.37, 4.112, 23.303], [8.28, 2.459, 20.611], [10.16, 3.255, 11.316], [8.091, 7.924, 20.578], [2.911, 6.944, 16.599], [2.776, -0.018, 19.211], [6.383, 1.878, 20.719], [8.129, 7.942, 22.831], [9.425, 9.019, 14.306], [1.119, 5.222, 23.023], [9.87, 9.357, 23.316], [1.121, 7.943, 22.83], [1.222, 2.343, 20.832], [1.208, 6.259, 19.572], [9.874, 7.99, 24.793], [2.869, 7.991, 24.786], [8.119, 1.446, 24.408], [2.867, 2.744, 24.778], [2.948, 9.81, 17.279], [4.18, 8.192, 17.367], [9.868, 2.742, 24.784], [4.618, -0.027, 23.019], [9.694, 6.7, 21.047], [6.412, 6.623, 20.803], [6.415, 9.148, 21.174], [2.864, 8.679, 21.096], [4.844, 7.993, 20.673], [0.468, 9.879, 13.547], [4.621, 5.226, 23.015], [8.702, 1.492, 18.904], [6.367, 2.743, 24.774], [2.734, 3.708, 21.077], [2.867, 9.36, 23.312], [6.364, 5.465, 19.07], [2.874, 5.549, 24.832], [10.098, 3.823, 20.969], [8.121, -0.031, 23.024], [9.927, 1.264, 21.192], [1.061, 1.308, 19.048], [3.975, 1.619, 18.817], [2.869, 0.303, 24.834], [8.2, 6.591, 18.921], [1.117, -0.029, 23.025], [4.616, 2.699, 22.82], [6.369, 9.36, 23.312], [5.06, 4.143, 19.745], [6.371, 5.549, 24.831], [2.811, 1.058, 21.044], [8.125, 2.694, 22.822], [8.122, 5.222, 23.02], [9.927, 0.002, 19.627], [4.45, 2.463, 20.594], [4.618, 1.449, 24.404], [4.622, 6.695, 24.41], [9.87, 5.547, 24.836], [9.871, 4.109, 23.308], [9.862, 9.156, 21.213], [1.121, 6.694, 24.414], [8.345, 3.891, 16.476], [6.372, 7.991, 24.784], [4.526, 9.352, 19.215], [4.62, 7.948, 22.828], [6.367, 0.302, 24.832], [0.99, 7.811, 20.726], [9.383, 1.475, 15.929], [5.392, 8.444, 12.595], [3.471, 0.889, 15.166], [8.452, 9.262, 19.059], [6.045, 4.995, 17.055], [1.556, 2.32, 11.002], [7.311, 7.384, 14.692], [0.523, 8.007, 16.645], [2.565, 9.683, 13.38], [3.078, 8.823, 11.664], [6.387, 0.432, 18.101], [2.819, 4.744, 17.97], [7.89, 4.189, 19.706], [8.264, 2.627, 13.161], [0.95, 0.099, 15.28], [4.72, 6.833, 18.89], [6.668, 4.364, 14.529]]}, "notes_on_the_results": {"known_limit": "Where our DFT code holds a lanthanide's 4f shell in the core, it uses pslibrary's PAW files with an added f projector. That projector was set by agreement with VASP, so a repeat in VASP isn't wholly independent. "}, "run_times": ["melt and quench of 2 cells with the learned potential PET-MAD, 64 runs (161 atoms): 2,037 to 5,938 s each on 4 vCPUs (AMD EPYC, Intel Xeon).", "r²SCAN relaxation in our DFT code, 127 runs (161 atoms): 320 to 2,757 s each on 16 vCPUs (AMD EPYC, Intel Xeon).", "HSE06 single point in our DFT code, 4 runs (161 atoms): 553 to 1,303 s each on 16 vCPUs (AMD EPYC, Intel Xeon)."]}